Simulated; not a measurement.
{"formula": "Ba3FeUS6", "space_group": "R-3c", "property": "orbital make-up of the electronic states", "method": {"name": "r²SCAN+rVV10, with Löwdin's projections of the states", "program": "our DFT code", "known_error": "In our tests on 61 crystals, our DFT code and VASP agreed within 0.05 eV on a centre and 1 point on a share nine times in ten, but another choice of orbitals often changes a share by 10 to 60% of itself, and typically moves a centre by 0.1 eV, or by 0.3 for an early metal's d and 0.7 for a metal's p."}, "notes": ["Our DFT code projects the states on free atoms' orbitals, made orthogonal by Löwdin's method, and our own script averages over energy, so counts and shares are approximate.", "A shell's centre is the mean energy of the middle 80% of its filled states, over all its element's atoms, and its marks are the means around their 10% and 90% points. Its count includes its share of the bonds, so a formally empty shell has one too.", "Energies are from the valence-band top, and states are counted down to −12 eV, or −17 for Ba 5p, U 6d and S 3p. A shell may have gaps between its marks, so its centre is a mean and needn't be a level. Weight in a distant band can pull a mark far out, and the centre too.", "In reality the 5f states of U are much changed by spin–orbit coupling and by correlation, which are left out, so their figures are only a rough guide.", "The shares of the highest filled and the lowest empty state are means over any states that are degenerate with them. Those within 0.3 eV can differ, since a flatter band nearby can outweigh that state.", "The rest of the states lies in shells that aren't named, such as most elements' outer s, or in no orbital, as between the atoms. Most metals' empty p shells aren't projected on, so their neighbours' counts and shares take in part of that weight.", "The empty d shell of Ba is projected on for the shares, and not for the counts.", "The d shells of Ba and U are wide enough to take in part of the neighbours' states, so their weight in the filled states can be too high.", "These states are calculated without spin–orbit coupling, which would split Ba 5p.", "The remaining notes are on the crystal's structure and ground state.", "A partly filled 5f shell has several states in r²SCAN, and a calculation can end in one that is up to 0.1 eV per atom above the lowest, with another gap and another ranking of the magnetic orders.", "The ground state's moments on uranium are the spins alone, without the orbital moments that spin–orbit coupling brings. The real moments on uranium, and their order, may be quite different, or they may vanish.", "r²SCAN puts the filled 5f levels of uranium too high and the empty ones too low, so the real gap may be much wider than r²SCAN's.", "r²SCAN+rVV10 can choose the wrong magnetic order, or give one to a crystal that really has none."], "caution": "The crystal's structure or ground state is in some doubt; see the notes after the results.", "structure": {"cell": {"a": 12.07, "c": 13.343}, "sites": [["Ba", "18e", 0.3788, 0, 0.25], ["Fe", "6b", 0, 0, 0], ["U", "6a", 0, 0, 0.25], ["S", "36f", 0.026, 0.1794, 0.3852]], "relaxed_in": "r²SCAN+rVV10", "starting_structure": "a calculated one from the Materials Project"}, "values": {"filled_shells": {"Ba 5p": {"electrons_per_atom": 6.0, "centre_eV": -13.09, "lower_mark_eV": -13.9, "upper_mark_eV": -11.9}, "Fe 3d": {"electrons_per_atom": 6.3, "centre_eV": -3.53, "lower_mark_eV": -4.8, "upper_mark_eV": -0.6}, "U 6d": {"electrons_per_atom": 2.5, "centre_eV": null, "lower_mark_eV": null, "upper_mark_eV": -2.3}, "U 5f": {"electrons_per_atom": 2.9, "centre_eV": -0.86, "lower_mark_eV": -2.9, "upper_mark_eV": 0.0}, "S 3p": {"electrons_per_atom": 5.0, "centre_eV": -2.93, "lower_mark_eV": -4.5, "upper_mark_eV": -1.6}}, "shares_within_0.3_eV_of_the_valence_band_top_percent": {"U 5f": 79, "S 3p": 8, "Fe 3d": 8, "Ba 5d": 2, "the rest": 2}, "shares_within_0.3_eV_of_the_conduction_band_bottom_percent": {"U 5f": 60, "Fe 3d": 23, "S 3p": 8, "Ba 5d": 5, "U 6d": 1, "the rest": 3}, "shares_of_the_highest_filled_state_percent": {"U 5f": 83, "S 3p": 14, "Ba 5d": 1, "U 6d": 1, "the rest": 2}, "shares_of_the_lowest_empty_state_percent": {"U 5f": 41, "Fe 3d": 38, "Ba 5d": 12, "S 3p": 4, "U 6d": 1, "the rest": 4}}, "ground_state": {"method": "r²SCAN+rVV10", "program": "our DFT code", "energy_above_hull_meV_per_atom": 0, "magnetic_order": "antiferromagnetic", "kind_of_order_is_decided_in_this_method": false}, "notes_on_the_results": {"notes": ["Part of U 6d lies far down, among the s bands, which pull its lower mark down to −12.9 eV, and can pull its centre too, which comes out at −5.18 eV, so neither is given as a value.", "The highest energy at which Ba 5p holds most of the states is −12.67 eV, with no empty range between that and the next filled states.", "The remaining notes are on the crystal's structure and ground state.", "The magnetic order is undecided, since the lowest states are too close to rank with confidence.", "The gap depends on the order: in r²SCAN+rVV10 and on the same k-points, another state, with a net moment of 2.0 μB per formula unit, has a gap that is 0.09 eV narrower.", "In its magnetic order, a distortion shifts atoms by up to 0.03 Å, which is averaged out in the structure that is given.", "The ground state's band edges weren't searched for again with spin–orbit coupling, so its gap with that may be too wide."]}, "run_times": {"this_property": ["Our DFT code, r²SCAN+rVV10 single point with density of states, 2 runs (44 atoms, 36 k-points, 175-point k-mesh for the density of states, spin-polarised): 8.1 to 8.2 min each on 16 vCPUs (AMD EPYC).", "Of these, the runs added for the analysis of the shells (methods run: r²SCAN+rVV10) used 2.2 vCPU-hours.", "Of these, the runs added for the analysis of the band edges (methods run: r²SCAN+rVV10) used 2.2 vCPU-hours.", "A calculation may also rest on runs that weren't added for it."]}}